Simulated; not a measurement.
{"material": "amorphous SiO₂/largely crystalline HfO₂ with an oxide layer of 50% Ga and 50% Sn, at 3.6×10¹⁴ cations/cm²", "family": "thinner and thicker dipole layers between amorphous silica and largely crystalline hafnia", "design": {"dopant": "Sn", "codopant": "Ga", "share": 50, "cations": 4}, "added_cations_1e14_per_cm2": {"Ga": 1.81, "Sn": 1.81}, "method": "Learned potentials made this structure. NEP89 quenched the two films, and PET-MAD relaxed them, and then, with every mass set to 25 u, melted the middle of the stack at 5000 K, held it at 3200 K for 4.5 ps, cooled it to 1400 K in 9 ps and then to 100 K, and relaxed it. r²SCAN at 500 eV (PAW, Γ point, dipole correction) then relaxed it for up to 12 steps, towards 0.12 eV/Å. Atoms tagged 0 stayed where the potentials put them, and those tagged 2 moved as one body. The undoped stacks' and crystalline oxides' values were calculated beforehand in the DFT code, with the same PAW files. A threshold shift is the vacuum step of a blank, which is the same stack with a layer of HfO₂, less this stack's. The blank's layer has as many cations as this one. What HSE06 adds to the blank is taken from a blank with eight. No cell was tested for whether bonds still join the silica to the hafnia.", "check_against_measurements": "At this dose the method failed its check. With La, Al and Y, mean shifts from the blank were 0.165 V off, where predicting no shift gives 0.166, though the three came out in the measured order. From the stack with no layer, which wasn't the check's zero, they were 0.05 V off. The measured values were interpolated or scaled from other doses, and the other elements and quantities are unchecked at this one. No measured shift was compared for Ga. No measured shift was compared for Sn.", "limits": "There is no silicon channel, gate metal or fixed charge, and the layer was put at the interface by hand. The potentials have no explicit long-range electrostatics. PET-MAD's energies favour large dipoles more than r²SCAN's do, so it probably exaggerates differences between layers. The slab's free faces can set its gap. The melt's height is fixed by an assumed volume for each oxide, which the added thickness mostly repeats.", "note": "This is one small glass. Its step scatters from glass to glass by 0.6 to 1.2 V, depending on the layer, so only the mean of many is a prediction. A state's shares are as the DFT code divides it among the atoms, and another division would give other shares.", "zero_of_the_shifts": "The blank only adds HfO₂ to HfO₂, which should shift nothing, yet its vacuum step lies 0.21 ± 0.05 V from that of the stack with no layer, for an unknown cause. So the zero of these shifts is unsure by about that much, and those from the blank were mostly more negative than the measured ones.", "threshold_shift_of_all_cells_V": {"mean": 0.028, "standard_error": 0.079, "cells": 119, "mean_from_the_stack_with_no_layer": 0.277}, "r2SCAN": {"vacuum_step_hafnia_less_silica_eV": -2.353, "slab_gap_eV": 3.53, "highest_filled_state_shares": {"O": 0.97, "Si": 0.03, "Hf": 0.0, "Sn": 0.0, "Ga": 0.0}, "lowest_empty_state_shares": {"O": 0.52, "Si": 0.02, "Hf": 0.11, "Sn": 0.32, "Ga": 0.01}, "threshold_shift_V": 0.459, "largest_force_left_eV_per_angstrom": 0.035, "dopants": {"Ga": {"effective_coordination_number": 3.9, "oxygen_bond_angstrom": 1.829, "share_of_its_oxygens_on_Si": 0.38, "share_of_its_oxygens_on_Hf": 0.5}, "Sn": {"effective_coordination_number": 5.37, "oxygen_bond_angstrom": 2.051, "share_of_its_oxygens_on_Si": 0.1, "share_of_its_oxygens_on_Hf": 0.8}}, "Si_O_Si_bridges": 44, "oxygens_on_one_Si": 8, "O_O_bonds": 0}, "structure_from_the_learned_potentials": {"cell_angstrom": [10.5, 10.5, 28.0], "elements": "O O O Si O Si O Si O O O Si Si O Si O Si O O Si O O O Si Si O O O Si Si O Si O Si O Si O Si O Si O O Si O Si O O O O Si O O O O O O O O O O Si O Si O Si O O O O O Si O O O O O Hf O Hf Hf Hf Hf O O O O Hf O O Hf O O Hf O O Hf O O Hf O O O Hf O O O O Hf O Hf Hf O O O Hf O Hf O Hf O Hf O O Hf O O O O O O O O O O Hf Hf O Hf O Hf O O Hf O O O O O O Sn Ga Ga Sn O O", "tags": "00010110010111000001011011011100011010101001101101001010110000110101000111112111221121212222221222112111212122122211121211122221211211212212211211111111111", "positions_angstrom": [[5.747, 2.725, 7.765], [1.735, 3.892, 5.797], [0.318, 4.396, 7.943], [6.285, 3.024, 9.245], [6.294, 5.914, 7.625], [3.782, 4.402, 10.663], [2.746, 4.838, 9.474], [0.259, 4.372, 6.316], [9.318, 0.576, 5.535], [6.957, 5.264, 12.85], [5.131, 6.697, 5.53], [9.828, 8.736, 11.595], [1.12, 4.968, 9.267], [0.515, 2.15, 12.182], [8.843, 1.992, 6.195], [10.344, 5.91, 5.913], [7.461, 5.685, 8.728], [9.013, 8.357, 6.175], [1.593, 8.544, 7.899], [6.7, 8.903, 11.176], [6.5, 4.325, 5.574], [5.706, 8.926, 9.863], [9.995, 10.18, 12.358], [5.953, 2.95, 6.176], [1.487, 8.071, 9.444], [6.164, 7.685, 12.121], [3.918, 0.04, 8.762], [0.446, 4.178, 10.508], [0.705, 2.048, 15.536], [4.258, 8.945, 9.127], [9.634, 3.344, 5.705], [9.035, 6.769, 6.377], [1.346, 0.962, 8.568], [1.115, 3.642, 11.899], [5.722, 2.299, 12.348], [6.416, 5.857, 5.996], [0.409, 8.821, 10.371], [2.049, 9.017, 6.416], [6.816, 1.736, 10.05], [10.226, 0.905, 8.598], [7.032, 6.222, 10.218], [4.352, 7.884, 7.868], [3.193, 3.701, 6.525], [0.93, 6.56, 9.381], [6.209, 6.118, 11.663], [0.735, 9.336, 5.559], [3.003, 8.357, 10.016], [4.67, 5.579, 11.404], [9.304, 1.963, 7.764], [6.844, 1.409, 11.653], [8.743, 6.346, 7.95], [9.842, 10.011, 7.871], [0.666, 4.567, 13.127], [4.4, 3.028, 5.612], [8.31, 8.694, 10.941], [3.531, 5.275, 7.006], [4.951, 3.532, 9.994], [2.756, 3.614, 11.679], [7.236, 1.981, 5.86], [2.794, 10.474, 6.524], [9.833, 9.723, 6.271], [7.792, 6.409, 5.422], [9.806, 1.166, 11.729], [8.353, 1.742, 12.192], [3.943, 6.858, 6.632], [9.775, 1.036, 10.121], [7.516, 4.09, 9.044], [10.134, 7.517, 12.599], [2.828, 7.73, 5.819], [3.059, 2.506, 7.647], [2.815, 0.906, 7.877], [6.523, 10.336, 11.903], [3.901, 3.512, 16.917], [1.809, 1.188, 14.766], [4.186, 1.06, 17.549], [2.105, 9.922, 16.885], [0.482, 5.604, 22.148], [6.986, 6.596, 15.804], [8.97, 2.21, 17.282], [0.561, 9.909, 18.325], [2.233, 8.268, 21.043], [7.48, 5.604, 22.148], [2.841, 8.818, 14.608], [2.186, 8.492, 18.902], [7.482, 6.857, 20.564], [7.492, 8.676, 16.974], [9.231, 8.268, 21.046], [4.273, 8.956, 16.788], [7.479, 4.133, 20.76], [5.728, 3.017, 21.05], [0.48, 9.383, 20.76], [9.229, 4.456, 22.575], [7.482, 0.352, 22.154], [7.479, 1.606, 20.572], [7.198, 1.142, 17.26], [0.481, 0.351, 22.154], [5.735, 9.705, 22.576], [2.231, 4.454, 22.578], [3.324, 10.494, 15.376], [1.906, 3.643, 18.968], [7.484, 9.385, 20.757], [6.093, 3.231, 18.747], [7.424, 4.747, 18.637], [3.766, 4.087, 14.152], [5.726, 1.649, 22.527], [1.636, 6.405, 14.91], [2.229, 6.897, 22.516], [0.5, 5.239, 18.843], [5.731, 6.9, 22.518], [3.98, 5.604, 22.146], [2.888, 4.849, 15.645], [3.977, 4.131, 20.758], [9.229, 9.703, 22.578], [9.232, 1.647, 22.527], [2.266, 7.817, 16.276], [9.213, 5.982, 18.125], [5.643, 7.43, 17.043], [2.228, 1.644, 22.529], [9.003, 7.32, 16.68], [5.728, 4.459, 22.572], [3.73, 9.845, 18.582], [5.703, 9.009, 18.911], [4.831, 1.346, 15.055], [2.229, 3.014, 21.053], [0.48, 6.856, 20.563], [3.981, 6.857, 20.563], [2.233, 9.702, 22.573], [9.298, 5.997, 14.997], [9.233, 6.898, 22.52], [9.243, 8.627, 18.92], [2.133, 0.609, 19.029], [0.48, 1.604, 20.571], [0.578, 1.427, 17.125], [6.078, 6.121, 18.386], [9.229, 3.016, 21.052], [2.446, 2.258, 17.763], [3.978, 1.605, 20.571], [5.734, 8.268, 21.044], [9.375, 3.504, 18.889], [3.983, 0.352, 22.154], [3.985, 9.384, 20.76], [9.297, 0.552, 18.49], [7.628, 9.896, 18.556], [0.481, 4.131, 20.761], [6.313, 3.422, 15.06], [3.974, 6.479, 16.294], [1.441, 3.411, 16.101], [1.594, 6.007, 17.503], [0.17, 8.392, 16.67], [5.624, 2.412, 16.838], [0.224, 6.22, 13.713], [4.991, 2.796, 13.867], [7.503, 4.989, 14.774], [7.89, 3.963, 16.828], [9.628, 2.243, 15.327]]}, "structure_after_r2SCAN": {"cell_angstrom": [10.5, 10.5, 28.0], "elements": "O O O Si O Si O Si O O O Si Si O Si O Si O O Si O O O Si Si O O O Si Si O Si O Si O Si O Si O Si O O Si O Si O O O O Si O O O O O O O O O O Si O Si O Si O O O O O Si O O O O O Hf O Hf Hf Hf Hf O O O O Hf O O Hf O O Hf O O Hf O O Hf O O O Hf O O O O Hf O Hf Hf O O O Hf O Hf O Hf O Hf O O Hf O O O O O O O O O O Hf Hf O Hf O Hf O O Hf O O O O O O Sn Ga Ga Sn O O", "tags": "00010110010111000001011011011100011010101001101101001010110000110101000111112111221121212222221222112111212122122211121211122221211211212212211211111111111", "positions_angstrom": [[5.747, 2.725, 7.765], [1.735, 3.892, 5.797], [0.318, 4.396, 7.943], [6.269, 3.047, 9.236], [6.294, 5.914, 7.625], [3.758, 4.468, 10.602], [2.708, 4.888, 9.435], [0.259, 4.372, 6.316], [9.318, 0.576, 5.535], [6.912, 5.351, 12.763], [5.131, 6.697, 5.53], [9.775, 8.843, 11.486], [1.084, 5.024, 9.251], [0.462, 2.242, 12.142], [8.843, 1.992, 6.195], [10.344, 5.91, 5.913], [7.461, 5.685, 8.728], [9.013, 8.357, 6.175], [1.593, 8.544, 7.899], [6.662, 9.004, 11.138], [6.5, 4.325, 5.574], [5.689, 8.973, 9.831], [9.964, 10.239, 12.337], [5.953, 2.95, 6.176], [1.475, 8.11, 9.443], [6.147, 7.772, 12.078], [3.918, 0.04, 8.762], [0.412, 4.268, 10.512], [0.532, 2.674, 15.27], [4.239, 8.951, 9.112], [9.634, 3.344, 5.705], [9.035, 6.769, 6.377], [1.346, 0.962, 8.568], [1.102, 3.716, 11.872], [5.723, 2.426, 12.305], [6.416, 5.857, 5.996], [0.4, 8.931, 10.311], [2.049, 9.017, 6.416], [6.782, 1.749, 10.035], [10.226, 0.905, 8.598], [7.029, 6.278, 10.182], [4.352, 7.884, 7.868], [3.193, 3.701, 6.525], [0.883, 6.61, 9.403], [6.169, 6.216, 11.588], [0.735, 9.336, 5.559], [2.992, 8.366, 10.02], [4.634, 5.675, 11.308], [9.304, 1.963, 7.764], [6.809, 1.476, 11.642], [8.743, 6.346, 7.95], [9.842, 10.011, 7.871], [0.711, 4.665, 13.125], [4.4, 3.028, 5.612], [8.26, 8.851, 10.845], [3.531, 5.275, 7.006], [4.932, 3.588, 9.96], [2.742, 3.654, 11.629], [7.236, 1.981, 5.86], [2.794, 10.474, 6.524], [9.833, 9.723, 6.271], [7.792, 6.409, 5.422], [9.771, 1.23, 11.708], [8.32, 1.791, 12.177], [3.943, 6.858, 6.632], [9.758, 1.066, 10.11], [7.516, 4.09, 9.044], [10.008, 7.548, 12.396], [2.828, 7.73, 5.819], [3.059, 2.506, 7.647], [2.815, 0.906, 7.877], [6.45, 10.411, 11.915], [3.761, 4.007, 16.689], [1.629, 1.77, 14.534], [4.067, 1.612, 17.465], [1.969, 10.438, 16.581], [0.325, 6.144, 21.866], [6.882, 7.066, 15.472], [8.828, 2.718, 17.055], [0.405, 10.401, 18.029], [2.076, 8.808, 20.761], [7.324, 6.144, 21.866], [2.596, 9.251, 14.285], [2.018, 9.01, 18.618], [7.326, 7.396, 20.282], [7.375, 9.175, 16.665], [9.074, 8.807, 20.764], [4.132, 9.488, 16.45], [7.323, 4.672, 20.478], [5.572, 3.557, 20.768], [0.324, 9.923, 20.478], [9.073, 4.996, 22.293], [7.326, 0.892, 21.872], [7.322, 2.146, 20.29], [7.056, 1.64, 17.034], [0.325, 0.891, 21.872], [5.579, 10.245, 22.293], [2.074, 4.994, 22.296], [3.072, 10.948, 15.002], [1.764, 4.149, 18.701], [7.327, 9.925, 20.475], [5.964, 3.786, 18.475], [7.282, 5.322, 18.398], [3.81, 4.559, 13.903], [5.569, 2.188, 22.244], [1.55, 6.796, 14.663], [2.073, 7.436, 22.234], [0.362, 5.769, 18.57], [5.574, 7.439, 22.236], [3.823, 6.144, 21.864], [2.862, 5.306, 15.349], [3.821, 4.671, 20.476], [9.072, 10.243, 22.296], [9.076, 2.186, 22.244], [2.115, 8.274, 15.985], [9.071, 6.517, 17.897], [5.528, 7.961, 16.675], [2.072, 2.184, 22.247], [8.88, 7.804, 16.396], [5.572, 4.998, 22.29], [3.579, 10.337, 18.27], [5.556, 9.511, 18.611], [4.622, 1.782, 14.909], [2.072, 3.554, 20.771], [0.324, 7.396, 20.281], [3.825, 7.397, 20.28], [2.077, 10.242, 22.291], [9.242, 6.335, 14.864], [9.077, 7.437, 22.238], [9.092, 9.131, 18.639], [1.948, 1.102, 18.725], [0.324, 2.144, 20.289], [0.389, 1.967, 16.826], [5.958, 6.684, 18.05], [9.072, 3.556, 20.77], [2.282, 2.761, 17.498], [3.821, 2.145, 20.289], [5.577, 8.808, 20.762], [9.21, 4.003, 18.638], [3.827, 0.891, 21.871], [3.829, 9.924, 20.477], [9.159, 1.047, 18.225], [7.481, 10.386, 18.259], [0.324, 4.671, 20.479], [6.211, 3.78, 14.956], [3.851, 6.982, 16.005], [1.324, 3.976, 15.886], [1.447, 6.564, 17.272], [0.026, 8.891, 16.387], [5.45, 2.861, 16.655], [0.147, 6.358, 13.566], [4.956, 3.178, 13.694], [7.45, 5.327, 14.68], [7.81, 4.53, 16.609], [9.454, 2.912, 15.08]]}, "run_times": ["melt and quench of 2 cells with the learned potential PET-MAD, 64 runs (155 atoms): 1,915 to 4,981 s each on 4 vCPUs (AMD EPYC, Intel Xeon).", "r²SCAN relaxation, 128 runs (155 atoms): 108 to 999 s each on 16 vCPUs (AMD EPYC, Intel Xeon).", "HSE06 single point, 4 runs (155 atoms): 549 to 798 s each on 16 vCPUs (AMD EPYC, Intel Xeon)."]}